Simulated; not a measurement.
{"formula": "Cd2Os(CN)6", "space_group": "P-31m", "property": "orbital make-up of the electronic states", "method": {"name": "r²SCAN, with Löwdin's projections of the states", "program": "our DFT code", "known_error": "In our tests on 61 crystals, our DFT code and VASP agreed within 0.05 eV on a centre and 1 point on a share nine times in ten, but another choice of orbitals often changes a share by 10 to 60% of itself, and typically moves a centre by 0.1 eV, or by 0.3 for an early metal's d and 0.7 for a metal's p."}, "notes": ["Our DFT code projects the states on free atoms' orbitals, made orthogonal by Löwdin's method, and our own script averages over energy, so counts and shares are approximate.", "A shell's centre is the mean energy of the middle 80% of its filled states, over all its element's atoms, and its marks are the means around their 10% and 90% points. Its count includes its share of the bonds, so a formally empty shell has one too.", "What a shell has below the lowest energy that is counted, as in the 2s bands of N, O and F, is left out, so its count can be short.", "In our tests against measurement (in arXiv:1505.05245 and arXiv:2007.11150), r²SCAN put the d states of Zn and Cd 1.6 to 3.2 eV too high.", "Energies are from the valence-band top, and states are counted down to −12 eV, or −17 for Cd 4d. A shell may have gaps between its marks, so its centre is a mean and needn't be a level. Weight in a distant band can pull a mark far out, and the centre too.", "The shares of the highest filled and the lowest empty state are means over any states that are degenerate with them. Those within 0.3 eV can differ, since a flatter band nearby can outweigh that state.", "These states are calculated without spin–orbit coupling, which would split Os 5d.", "The remaining notes are on the crystal's structure and ground state.", "The gap in r²SCAN is typically 20 to 30% too narrow, by our tests.", "With spin–orbit coupling a gap in r²SCAN is usually too narrow, so it needn't be nearer the real one than the gap without."], "caution": "Some of these results are doubtful; see the notes after them.", "structure": {"cell": {"a": 6.363, "c": 6.616}, "sites": [["Cd", "2c", "1/3", "2/3", 0], ["Os", "1b", 0, 0, 0.5], ["C", "6k", 0.2501, 0, 0.3153], ["N", "6k", 0.3864, 0, 0.1956]], "relaxed_in": "r²SCAN", "starting_structure": "a calculated one from the Open Quantum Materials Database"}, "values": {"filled_shells": {"Cd 4d": {"electrons_per_atom": 9.9, "centre_eV": -7.22, "lower_mark_eV": -8.0, "upper_mark_eV": -5.4}, "Os 5d": {"electrons_per_atom": 6.7, "centre_eV": -2.55, "lower_mark_eV": -7.1, "upper_mark_eV": -0.2}, "C 2p": {"electrons_per_atom": 2.4, "centre_eV": -3.88, "lower_mark_eV": -7.0, "upper_mark_eV": -2.4}, "N 2p": {"electrons_per_atom": 3.9, "centre_eV": -3.65, "lower_mark_eV": -7.1, "upper_mark_eV": -1.3}}, "shares_within_0.3_eV_of_the_valence_band_top_percent": {"Os 5d": 58, "N 2p": 39, "Cd 4d": 1, "C 2p": 1, "the rest": 2}, "shares_within_0.3_eV_of_the_conduction_band_bottom_percent": {"C 2p": 52, "N 2p": 4, "Os 5d": 1, "the rest": 42}, "shares_of_the_highest_filled_state_percent": {"Os 5d": 60, "N 2p": 37, "Cd 4d": 3, "the rest": 1}, "shares_of_the_lowest_empty_state_percent": {"C 2p": 55, "N 2p": 2, "the rest": 44}}, "ground_state": {"method": "r²SCAN", "program": "our DFT code", "energy_above_hull_meV_per_atom": 114, "magnetic_order": "none"}, "notes_on_the_results": {"notes": ["The rest of the states lies in shells that aren't named, such as most elements' outer s, or in no orbital, as between the atoms. At the conduction-band bottom it is so large that the named shells are a poor description. Most metals' empty p shells aren't projected on, so their neighbours' counts and shares take in part of that weight."]}, "run_times": {"this_property": ["Our DFT code, r²SCAN single point with density of states (15 atoms, 100 k-points, 900-point k-mesh for the density of states): 15 s on 16 vCPUs (AMD EPYC)."]}}